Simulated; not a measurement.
{"formula": "AuSe", "space_group": "C2/m", "property": "relaxed structure and ground state", "method": {"name": "PBE+D3", "program": "dft", "in_general": "The crystal is relaxed with density functional theory in a plane-wave PAW code, using PBE+D3, with spin. That is PBE, a GGA functional, with the D3(BJ) correction for dispersion forces. DFT starts from a learned potential's guess (PET-MAD or PET-OMat) where that lies near the starting structure, and from the starting structure too where the guess goes far. A few collinear magnetic orders are tried wherever a moment survives, and the relaxation keeps the starting symmetry unless such an order lowers it. All this is at 0 K, for perfectly ordered crystals, without zero-point energy, spin–orbit coupling or a Hubbard U.", "caveats": ["Another known form has the same space group, so a measurement may be of that."]}, "values": {"volume_Å3_per_atom": 22.36, "density_g_per_cm3": 10.25, "formation_energy_eV_per_atom": -0.043, "band_gap_eV": 0.0, "magnetic_order": "none"}, "structure": {"cell": {"a": 7.8, "b": 3.743, "c": 6.477, "beta": 108.94}, "sites": [["Au", "2a", 0, 0, 0], ["Au", "2d", 0, 0.5, 0.5], ["Se", "4i", 0.1713, 0, 0.741]], "relaxed_in": "PBE+D3", "starting_structure": "a measured one from the Crystallography Open Database", "before_relaxation": {"space_group": "C2/m", "cell": {"a": 8.355, "b": 3.663, "c": 6.262, "beta": 106.03}, "sites": [["Au", "2a", 0, 0, 0], ["Au", "2d", 0, 0.5, 0.5], ["Se", "4i", 0.162, 0, 0.732]]}}, "measured": ["Measured at an unlisted temperature: a = 8.355 Å, b = 3.663 Å, c = 6.262 Å and β = 106.03° (Rabenau and Schulz, Journal of the Less Common Metals, 1976; COD 1510294). The relaxed volume is 2.9% smaller. In the measured cell, the relaxed fractional coordinates put every atom within 0.09 Å of its measured place."], "notes_on_the_results": {"notes": ["Relaxed AuSe: space group C2/m, 4 atoms in the primitive cell, 22.36 Å³ per atom, 10.25 g/cm³", "Neighbours: Au1 has 6 Se (2 at 2.46 and 4 at 3.18 Å, the nearest two 180° apart). Au2 has 6 Se (4 at 2.52 and 2 at 3.41 Å) [AuSe₄ square, angles 84 to 96°]. Se has 6 Au (3 at 2.46 to 2.52 and 3 at 3.18 to 3.41 Å). The shortest Au–Au distance is 3.74 Å.", "The strongest bonds, judged by their lengths, form layers, but the longer bonds between those, of which the shortest is Au–Se at 3.18 Å, add up to enough for the network to count as three-dimensional. They wouldn't if all were about 0.1 Å longer, so calling it three-dimensional says little about how firmly the layers hold.", "Formation energy: −0.043 eV per atom, from fcc Au (space group Fm-3m) and trigonal Se (space group P3_121).", "Magnetism: no moments. No lower state came from starting with parallel spins.", "Band gap (PBE+D3): none, so it is a metal. Its electrons could fill whole bands, but these overlap the next by at least 0.74 eV. The density of states at the Fermi level, averaged over about 0.1 eV, is 0.15 per eV per atom."]}, "run_times": {"this_calculation": ["PBE+D3 single point, 4 runs (4 atoms): from 6 s (98 k-points, spin-polarised) to 8 s (400 k-points, spin-polarised, light settings) on 4 vCPUs (AMD EPYC), summing to 27 s.", "PBE+D3 relaxation, 2 runs (4 atoms, 400 k-points): 9 s (2 steps) and 22 s (9 steps) on 4 vCPUs (AMD EPYC).", "PBE+D3 relaxation (4 atoms, 2,700 k-points, 6 steps): 16 s on 16 vCPUs (AMD EPYC).", "PBE+D3 single point with band energies, 3 runs (4 atoms, 576 k-points): from 7 s (bands at 11 k-points) to 14 s (bands at 672 k-points) on 4 vCPUs (AMD EPYC), summing to 29 s.", "PBE+D3 single point with band energies (4 atoms, 576 k-points, bands at 2,358 k-points): 12 s on 16 vCPUs (AMD EPYC).", "s-dftd3, D3 dispersion energies at several volumes (4 atoms): 2 s on 4 vCPUs (AMD EPYC).", "Together these used 13 vCPU-minutes."]}}